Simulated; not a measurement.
{"formula": "TbIr2Si2", "space_group": "P4/nmm", "property": "electric field gradients and quadrupole couplings", "method": {"name": "r²SCAN", "program": "our DFT code", "known_error": "In our tests on 74 crystals, 83 quadrupole couplings of various elements lay typically 10% from the measured ones, and within 25% four times in five, though small ones can be far off."}, "notes": ["The gradients are for atoms at rest. Vzz is the tensor's principal value of largest size. A coupling is the size of eQVzz/h, for the isotope's tabulated quadrupole moment Q (Stone, IAEA, INDC(NDS)-0833, 2021). A site's number counts its element's sites in the structure's order. The gradients are calculated with harder PAW data than usual, which can change the gradients at elements other than Ir by about a tenth.", "Spin–orbit coupling is left out, which can move the gradients at and beside Ir. In our tests it moved some heavy elements' by next to nothing, and Bi's in Bi₂Se₃ by over half.", "In our tests on five metals of lanthanides with 4f in the core, each relaxed in both codes, our DFT code's and VASP's gradients at atoms other than the lanthanide and Pt differed by up to a quarter, and small ones and their asymmetries by more.", "Any hyperfine field from the 4f moments of Tb is left out.", "The remaining notes are on the crystal's structure and ground state.", "Tb is calculated as trivalent, with its 4f electrons held in the core, so their moment and levels are left out. Its PAW file is pslibrary's, regenerated with an added f projector that was set by agreement with VASP.", "The ground state's values with spin–orbit coupling are our DFT code's without it, plus the changes that VASP finds in r²SCAN, since our DFT code can't add it with our PAW files that hold 4f electrons in the core."], "caution": "Some of these results are doubtful; see the notes after them.", "structure": {"origin_choice": 2, "cell": {"a": 4.114, "c": 9.802}, "sites": [["Tb", "2c", 0.25, 0.25, 0.2543], ["Ir", "2a", 0.75, 0.25, 0], ["Ir", "2c", 0.25, 0.25, 0.6286], ["Si", "2b", 0.75, 0.25, 0.5], ["Si", "2c", 0.25, 0.25, 0.8696]], "relaxed_in": "r²SCAN", "starting_structure": "a calculated one from the Open Quantum Materials Database"}, "values": {"sites": {"Tb": {"Vzz_1e21_V_per_m2": null}, "Si1": {"Vzz_1e21_V_per_m2": -1.53, "asymmetry": 0.0}, "Si2": {"Vzz_1e21_V_per_m2": -2.12, "asymmetry": 0.0}}}, "ground_state": {"method": "r²SCAN", "program": "our DFT code", "energy_above_hull_meV_per_atom": 29, "magnetic_order_without_4f_moments": "none"}, "notes_on_the_results": {"notes": ["In 10²¹ V/m², Vzz comes out as +7.4 (asymmetry 0.00) at Tb. That isn't given as a value, since the 4f electrons are frozen as a round shell, which leaves out their own gradient.", "At Ir2, a coarser mesh of k-points changes the gradient by 25%.", "By Löwdin's projections, Ir1's d orbitals hold 8.10 electrons, and dxy + dx²−y² − (dxz + dyz)/2 − dz² is −0.20, with z along the axis of Vzz; Ir2's d orbitals hold 8.15 electrons, and dxy + dx²−y² − (dxz + dyz)/2 − dz² is −0.02, with z along the axis of Vzz. These counts move charge from anions to cations, so they compare only between sites with like neighbours, and to about 0.03 electron. A positive imbalance makes Vzz more positive, but uneven p orbitals, which aren't counted, often outweigh it.", "The gradient at Ir1 and Ir2 is less sure than the known error says. In our repeats of gradients over 0.3 × 10²¹ V/m² that passed our other checks, our DFT code's and VASP's sizes differed by over a quarter at 17 of 48 sites of Ni and 12 of 44 of Ir, against 4% of all others.", "At Si1 and Si2, a coarser mesh of k-points may change the gradient by up to a quarter, or by 0.04 × 10²¹ V/m² where it is small.", "The remaining notes are on the crystal's structure and ground state.", "The crystal lies 29 meV per atom above another structure of this formula, a measured one (COD 1538571) in space group I4/mmm."]}, "run_times": {"this_property": ["Our DFT code, r²SCAN single point with electric field gradients (10 atoms, 2,352 k-points, 800 eV cutoff): 40 s on 16 vCPUs (AMD EPYC).", "Our DFT code, r²SCAN single point with electric field gradients (10 atoms, 1,152 k-points, 800 eV cutoff): 79 s on 4 vCPUs (AMD EPYC).", "Our DFT code, r²SCAN single point (10 atoms, 576 k-points): 21 s on 4 vCPUs (AMD EPYC).", "Together these used 17 vCPU-minutes."]}}